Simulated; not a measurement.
{"what": "The passage of one Nb atom through monolayer 1T-PtSe₂ with no defect.", "series": ["Metals through monolayer 1T-PtSe₂ with no defect (the metal changes)", "Nb through openings in monolayer 1T-PtSe₂ (the opening changes)", "Nb through sheets with no defect (the sheet changes)"], "method": "Plane-wave PAW DFT in our DFT code, with a smooth cutoff about 570 eV, Gaussian smearing of 0.01 eV, a dipole correction and a search for lower electronic states at each minimum and top. Structures, and every value that names no other method, are from r²SCAN+rVV10 on Γ alone, at its own lattice constant. The values of HSE06+rVV10, rev-vdW-DF2, RPBE are single points at those structures, and not their own minima or saddles. HSE06's rVV10 has our DFT code's own fitted damping. RPBE has no dispersion. Each value under energies includes the change that r²SCAN+rVV10 gave on a Γ-centred 3×3 k-mesh. The periodic cell is neutral, with one guest, and the sheet free-standing, with no substrate, metal film or field. Energies are static, with no zero-point or thermal terms, and with collinear spin and no spin–orbit coupling.", "search": "The learned potential PET-MAD-S 1.6 proposed the structures: it dropped the atom on up to ten spots of each face (or of one, where they're alike) and put it at 16 random places in the sheet, all within 2.4 Å of the cell's middle, and relaxed 2 ways through, of which 2 had their minima relaxed in DFT. The minima and tops given here were then relaxed in r²SCAN+rVV10, with every atom free and the cell fixed, the tops by a climbing elastic band. The atom was also dropped on any of the usual sites that those lacked, and straight over the potential's best landing, in r²SCAN+rVV10 itself. The path is the lowest over all those hops, which may be joined through copies by symmetry. Hops that looked far lower than the highest weren't climbed. No search was made for a path on which one of the sheet's atoms goes on in the guest's place, so a lower route may exist.", "lab_check": "The barriers are unchecked, as we found no measured one for a metal's passage through a known opening. Against related measurements, mostly on supported sheets or bulk crystals, r²SCAN+rVV10 missed two of our marks. Taking a top under the free atom's energy plus 0.3 eV as passable, it gave 4 of 5 reported outcomes (3 of them inferred with DFT's help), but not the only one that was blocked, Au at bilayer silica. For K on graphene it gave a binding 46% (0.46 eV) stronger, and a height just over 7% lower, than those on graphite, against marks of 25% and 7%. It met our marks on 6 bond lengths in graphene's holes (1.2% off on average; 4 are EXAFS fits of N-doped carbon powders) and on adatoms' sites and magnetism (5 of 6 right, but not Co's site).", "known_errors": "The search can miss a lower path or minimum. A second one, with other random starts and twice the effort, moved 5 of 58 random cases' barriers by over 0.1 eV: one down by 0.4 eV (53%), and four up by 8 to 14%. Another learned potential led DFT to a barrier over 0.1 eV lower in 2 of 27 (by 4 to 5%), and to such a deeper minimum in 1 of 28 (by 7% of its binding). Cells about twice as large moved 10 barriers by 0.05 eV on average (1.5% of their mean, but 45% of the smallest), and their binding energies by up to 7%, though the cases that depend most on the k-mesh weren't among them. In 4 cases VASP, on the same structures, differed by up to 0.02 eV in the barrier (at most 8%) and up to 0.13 eV in the binding energy (29% of that one).", "definitions": "A minimum counts if the guest has pulled none of the sheet's atoms from its place, or else only where no other was found. A landing is the lowest such one that an atom dropped from that side relaxed into, which can lie within the sheet, or at which the proposed paths stopped at over 1.8 Å from the middle on that side, if the way from there has the same top. A barrier is the path's top over that landing, so it leaves out the energy to get away again afterwards. The binding energy is the free atom's and the empty sheet's, less that of the deepest minimum that counts, which needn't lie on the path. A height is over the sheet's middle plane, as that lies about the atom. The solid metal is bcc Nb.", "doubts": ["Some of these results are doubtful; see the notes after them."], "empty_sheet": {"cell": "Pt16Se32", "unstrained_lattice_constant_A": 3.684, "faces_are_alike": true, "widest_straight_channel_radius_to_the_nuclei_A": 1.22, "cell_moment_muB": {"r²SCAN+rVV10": 0.0, "HSE06+rVV10": 0.0, "rev-vdW-DF2": 0.0, "RPBE": 0.0}, "highest_filled_and_lowest_empty_level_from_the_upper_vacuum_eV": {"r²SCAN+rVV10": [-5.87, -4.3], "HSE06+rVV10": [-6.06, -4.14]}}, "free_atom_moment_muB": {"r²SCAN+rVV10": 5.0, "HSE06+rVV10": 5.0, "rev-vdW-DF2": 5.0, "RPBE": 5.0}, "outcome": "In its deepest minimum the guest has taken the site of one Pt, which it has pushed 1.9 Å away. That minimum still counts, as that atom keeps at least half of its bonds.", "energies": {"barrier_from_above_eV": {"r²SCAN+rVV10": 1.13, "HSE06+rVV10": 1.21, "rev-vdW-DF2": 0.92, "RPBE": 1.03}, "binding_energy_eV": {"r²SCAN+rVV10": 5.93, "HSE06+rVV10": 5.85, "rev-vdW-DF2": 6.4, "RPBE": 5.5}, "top_over_the_free_atom_eV": {"r²SCAN+rVV10": -4.8, "HSE06+rVV10": -4.65, "rev-vdW-DF2": -5.47, "RPBE": -4.47}, "deepest_minimum_over_the_solid_metal_eV": {"r²SCAN+rVV10": 0.83}, "top_over_the_solid_metal_eV": {"r²SCAN+rVV10": 1.97}}, "agreement": {"barrier_from_above": "The 4 functionals span 0.29 eV (26% of r²SCAN+rVV10's value), and agree on the sign.", "binding_energy": "The 4 functionals span 0.90 eV (15% of r²SCAN+rVV10's value), and agree on the sign.", "top_over_the_free_atom": "The 4 functionals span 1.00 eV (21% of r²SCAN+rVV10's value), and agree on the sign."}, "rates": {"about": "log₁₀ of the passages a second of an atom at the upper landing, by Arrhenius's law with an assumed, and not calculated, attempt frequency of 10¹³ per second. It leaves out getting away on the far side, and the atom's leaving by easier ways.", "at_100_C": {"r²SCAN+rVV10": -2.3, "HSE06+rVV10": -3.3, "rev-vdW-DF2": 0.6, "RPBE": -0.9, "spread_in_decades": 3.9}, "at_400_C": {"r²SCAN+rVV10": 4.5, "HSE06+rVV10": 3.9, "rev-vdW-DF2": 6.1, "RPBE": 5.3, "spread_in_decades": 2.2}}, "landing_from_above": {"height_A": 0.47, "nearest_neighbours_A": {"Pt": [2.46], "Se": [2.48, 2.48, 2.57, 2.64]}, "guest_hirshfeld_moment_muB": 0.6, "guest_bader_charge_e": 1.68, "sheet_bonds_opened": ["Pt–Se from 2.51 to 3.47 Å", "Pt–Se from 2.51 to 4.33 Å", "Pt–Se from 2.51 to 4.34 Å"], "largest_move_of_a_sheet_atom_A": 1.89, "cell_moment_muB": {"r²SCAN+rVV10": 1.0, "HSE06+rVV10": 1.0, "rev-vdW-DF2": 1.0, "RPBE": 1.0}, "highest_filled_and_lowest_empty_level_from_the_upper_vacuum_eV": {"r²SCAN+rVV10": [-4.98, -4.72], "HSE06+rVV10": [-5.34, -4.55]}}, "top_of_the_path": {"height_A": 0.0, "nearest_neighbours_A": {"Se": [2.46, 2.47, 2.48, 2.88], "Pt": [2.47, 2.98, 3.05]}, "guest_hirshfeld_moment_muB": 0.54, "guest_bader_charge_e": 1.63, "sheet_bonds_opened": ["Pt–Se from 2.51 to 3.69 Å", "Pt–Se from 2.51 to 3.52 Å", "Pt–Se from 2.51 to 4.64 Å", "Pt–Se from 2.51 to 4.16 Å"], "sheet_bonds_made": ["Pt–Pt from 3.68 to 2.68 Å", "Pt–Pt from 3.68 to 2.58 Å"], "largest_move_of_a_sheet_atom_A": 1.66, "cell_moment_muB": {"r²SCAN+rVV10": 1.0, "HSE06+rVV10": 1.0, "rev-vdW-DF2": 1.0, "RPBE": 1.0}, "highest_filled_and_lowest_empty_level_from_the_upper_vacuum_eV": {"r²SCAN+rVV10": [-5.17, -4.67], "HSE06+rVV10": [-5.42, -4.52]}, "energy_of_bending_the_sheet_alone_eV": 5.38}, "path": {"about": "From above to below, in r²SCAN+rVV10, without the finer mesh. Energies count from the landing from above, and the images' include the smearing's entropy.", "steps": [{"minimum_eV": 0.0, "height_A": 0.47, "nearest_neighbours_A": {"Pt": [2.46], "Se": [2.48, 2.48, 2.57, 2.64]}}, {"hop": "climbed", "top_eV": 0.09, "images_height_A": [0.47, 0.52, 0.62, 0.46, 0.33], "images_eV": [0.0, 0.03, 0.09, -0.02, -0.15], "images_cell_moment_muB": [1.0, 1.0, 1.0, 1.0, 1.0]}, {"minimum_eV": -0.15, "height_A": 0.33, "nearest_neighbours_A": {"Se": [2.44, 2.44, 2.5, 2.74], "Pt": [2.51, 3.17, 3.17]}}, {"hop": "climbed", "top_eV": 0.83, "images_height_A": [0.33, 0.39, 0.24, 0.14, 0.0, -0.33, -0.52, -0.33], "images_eV": [-0.15, 0.38, 0.6, 0.11, 0.83, 0.5, 0.55, -0.15], "images_cell_moment_muB": [1.0, 1.0, 1.0, 1.0, 1.0, 1.0, 1.0, 1.0], "its_dips_relaxed": [{"minimum_eV": 0.05, "height_A": 0.09, "nearest_neighbours_A": {"Pt": [2.47], "Se": [2.53, 2.57, 2.6, 2.66, 2.77]}}, {"minimum_eV": 0.33, "height_A": -0.55, "nearest_neighbours_A": {"Se": [2.45, 2.46, 2.49, 2.72], "Pt": [2.53, 3.04]}}]}, {"minimum_eV": -0.15, "height_A": -0.33, "nearest_neighbours_A": {"Se": [2.44, 2.44, 2.5, 2.74], "Pt": [2.51, 3.17, 3.17]}}, {"hop": "a copy of another by symmetry", "top_eV": 0.09, "images_height_A": [-0.33, -0.46, -0.62, -0.52, -0.47], "images_eV": [-0.15, -0.02, 0.09, 0.03, 0.0], "images_cell_moment_muB": [1.0, 1.0, 1.0, 1.0, 1.0]}, {"minimum_eV": 0.0, "height_A": -0.47, "nearest_neighbours_A": {"Pt": [2.46], "Se": [2.48, 2.48, 2.57, 2.64]}}]}, "structures": {"about": "Cartesian positions in Å, from r²SCAN+rVV10, of the guest and of 24 of the sheet's atoms about its way.", "cell": [[14.737, 0.0, 0.0], [-7.368, 12.763, 0.0], [0.0, 0.0, 17.0]], "empty": ["Pt -0.92 1.60 0.00", "Se 0.92 0.53 1.33", "Se -0.92 -0.53 -1.33", "Pt -2.76 4.79 0.00", "Se -0.92 3.72 1.33", "Se -2.76 2.66 -1.33", "Pt 0.92 -1.60 0.00", "Se 2.76 -2.66 1.33", "Se 0.92 -3.72 -1.33", "Pt 2.76 1.60 0.00", "Se 2.76 -0.53 -1.32", "Pt 0.92 4.79 0.00", "Se 2.76 3.72 1.33", "Se 0.92 2.66 -1.33", "Se -0.92 5.85 -1.33", "Se -4.61 -2.66 1.32", "Pt -4.61 1.60 0.00", "Se -2.76 0.53 1.33", "Se -4.61 -0.53 -1.33", "Se -4.61 3.72 1.33", "Pt -0.92 -4.79 0.00", "Pt -2.76 -1.60 0.00", "Se -0.92 -2.66 1.33", "Se -2.76 -3.72 -1.33"], "landing_from_above": ["Nb -1.19 1.75 0.49", "Pt -0.42 1.30 -1.80", "Se 0.93 0.53 1.30", "Se -0.99 -1.00 -1.63", "Pt -2.77 4.80 0.11", "Se -0.88 3.95 1.60", "Se -2.85 2.71 -1.32", "Pt 0.89 -1.62 -0.05", "Se 2.73 -2.62 1.34", "Se 0.93 -3.78 -1.32", "Pt 2.77 1.63 -0.05", "Se 2.74 -0.52 -1.35", "Pt 0.93 4.82 0.03", "Se 2.77 3.72 1.33", "Se 1.29 2.96 -1.63", "Se -0.95 5.87 -1.25", "Se -4.63 -2.65 1.41", "Pt -4.63 1.60 0.11", "Se -2.94 0.39 1.60", "Se -4.63 -0.51 -1.25", "Se -4.64 3.74 1.43", "Pt -0.93 -4.79 0.02", "Pt -2.79 -1.62 0.03", "Se -0.92 -2.66 1.33", "Se -2.80 -3.72 -1.28"], "top_of_the_path": ["Nb -1.65 1.14 -0.11", "Pt 0.37 2.52 -0.47", "Se 0.82 0.51 1.23", "Se -0.99 -0.73 -1.58", "Pt -2.80 4.79 0.02", "Se -0.92 3.75 1.36", "Se -3.00 2.73 -1.45", "Pt 0.88 -1.62 -0.09", "Se 2.71 -2.64 1.34", "Se 0.92 -3.77 -1.35", "Pt 2.82 1.52 0.01", "Se 2.77 -0.55 -1.37", "Pt 0.91 4.97 0.13", "Se 2.74 3.72 1.33", "Se 1.30 1.73 -2.44", "Se -0.94 5.89 -1.26", "Se -4.65 -2.67 1.41", "Pt -4.66 1.57 0.09", "Se -3.10 0.33 1.71", "Se -4.66 -0.54 -1.28", "Se -4.64 3.73 1.38", "Pt -0.94 -4.79 0.00", "Pt -2.81 -1.60 0.06", "Se -0.92 -2.66 1.31", "Se -2.78 -3.68 -1.31"]}, "notes_on_the_results": {"doubts": ["The finer k-mesh moved r²SCAN+rVV10's barrier from 0.82 to 1.13 eV, so it probably depends on the cell's size too."]}, "run_times": ["relaxation with r²SCAN+rVV10 in our DFT code (3 atoms): 9 s on 8 vCPUs (AMD EPYC).", "starting structures, relaxed by the learned potential PET-MAD-S 1.6 (48 atoms): 30 s on 4 vCPUs (AMD EPYC).", "r²SCAN+rVV10 relaxations in our DFT code, with searches for lower electronic states, 13 runs (48 to 49 atoms): 60 to 899 s each on 16 vCPUs (AMD EPYC, AMD EPYC 9755, Intel Xeon, Intel Xeon 6975P-C).", "a search for resting places and paths, by the learned potential PET-MAD-S 1.6 (49 atoms): 675 s on 8 vCPUs (AMD EPYC).", "r²SCAN+rVV10 climbing elastic band in our DFT code, with a search for lower electronic states at its top, 4 runs (49 atoms): 2,408 to 5,689 s each on 16 vCPUs (Intel Xeon).", "single points in our DFT code, with searches for lower electronic states, by r²SCAN+rVV10, rev-vdW-DF2, RPBE, 5 runs (1 to 49 atoms): 139 to 1,537 s each on 16 vCPUs (AMD EPYC, AMD EPYC 9755, Intel Xeon 6975P-C, Intel Xeon Platinum 8488C).", "HSE06+rVV10 single point in our DFT code, started from r²SCAN+rVV10's, with searches for lower electronic states, 4 runs (48 to 49 atoms): 27 to 38 s each on one H100.", "single points in our DFT code, with searches for lower electronic states, by r²SCAN+rVV10 (48 atoms): 1,611 s on 16 vCPUs (AMD EPYC 9755).", "HSE06+rVV10 single point in our DFT code, started from r²SCAN+rVV10's, with searches for lower electronic states (1 atoms): 48 s on one H200.", "r²SCAN+rVV10 relaxation of the solid metal in our DFT code (1 atoms): 19 s on 8 vCPUs (Intel Xeon)."]}